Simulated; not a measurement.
{"formula": "InAl4Sb5", "space_group": "Imm2", "property": "electronic permittivity and Born charges", "method": {"name": "HSE06 perturbation theory, with the ions held, on the structure from r²SCAN+rVV10", "program": "dft", "known_error": "In our tests of HSE06 on 19 crystals without moments, the electronic permittivity was typically 2% from the measured one, and at worst 35% too low."}, "notes": ["Those differ slightly, which adds to the error of any difference between the runs, and can by itself fail a check.", "The structure's stability wasn't tested in HSE06.", "The values leave out spin–orbit coupling.", "The remaining notes are on the crystal's structure and ground state.", "The gap in r²SCAN+rVV10 is typically 20 to 30% too narrow, by our tests.", "With spin–orbit coupling a gap in r²SCAN+rVV10 is usually too narrow, so it needn't be nearer the real one than the gap without."], "caution": "Some of these results are doubtful; see the notes after them.", "structure": {"cell": {"a": 4.401, "b": 22.021, "c": 6.23}, "sites": [["In", "2a", 0, 0, 0], ["Al", "4d", 0, 0.2021, 0.0005], ["Al", "4d", 0, 0.3975, 0.9989], ["Sb", "2b", 0, 0.5, 0.2244], ["Sb", "4d", 0, 0.1053, 0.2564], ["Sb", "4d", 0, 0.3, 0.2548]], "relaxed_in": "r²SCAN+rVV10", "starting_structure": "a calculated one, made by putting other elements into a structure from the Materials Project or the Crystallography Open Database and relaxing it with the learned potential PET-OMat"}, "values": {"electronic_permittivity": null, "refractive_index": null, "principal_refractive_indices": null, "birefringence": null, "reflectance_below_the_gap": null, "electronic_polarisability_Å3_per_formula_unit": null, "electronic_permittivity_tensor": null, "born_charges_e": null}, "ground_state": {"method": "r²SCAN+rVV10", "program": "dft", "energy_above_hull_meV_per_atom": 3, "magnetic_order": "none"}, "notes_on_the_results": {"notes": ["The numbers that follow are only as calculated, and are too unsure to count as results. The response to a field didn't converge with the k-points of our usual mesh, and a run on a finer one gave no result.", "Electronic permittivity ε∞, with the ions held: 9.52 along a, 9.58 along b and 9.54 along c, with a mean of 9.55. Well below the gap and above the vibrations, the mean gives a refractive index of 3.090, and the birefringence is 0.010.", "Born charges in e, as means over directions: In +2.18, Al1 +1.89, Al2 +1.87, Sb1 −1.99, Sb2 −1.92, Sb3 −1.93.", "Where the gap without exact exchange is narrow or closed, as it is here, HSE06's electronic permittivity can be far off."]}, "run_times": {"this_property": ["HSE06 single point (10 atoms, 25 k-points): 17 s on 16 vCPUs (AMD EPYC).", "HSE06 DFPT permittivity and Born charges with their ground state (10 atoms, 25 k-points): 8.3 min on 32 vCPUs (AMD EPYC).", "r²SCAN DFPT permittivity and Born charges with their ground state (10 atoms, 25 k-points): 2.1 min on 4 vCPUs (AMD EPYC).", "r²SCAN DFPT permittivity and Born charges with their ground state (10 atoms, 80 k-points, 280-point k-mesh for the density and further k-points of its own for the field's response): 1.8 min on 16 vCPUs (AMD EPYC).", "HSE06 DFPT permittivity and Born charges with their ground state, unfinished (10 atoms, 120 k-points): 10 h on 32 vCPUs (AMD EPYC).", "Together these used 325 vCPU-hours."]}}